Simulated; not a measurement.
{"formula": "Y5IrSe4", "space_group": "I4/mmm", "property": "optical response and colour of a metal", "method": {"name": "r²SCAN", "program": "dft", "known_error": "In our tests on 21 metals, its reflectance near 633 nm missed the measured one by 4 percentage points in the median, but by 19 to 28 in copper, TiN and AuAl₂, and in an earlier test by 38 in VN."}, "notes": ["The spectrum is that of independent particles, without local fields or spin–orbit coupling. The free electrons' damping isn't calculated, but taken as 0.1 eV. The transitions between bands are smeared by 0.1 eV, and their lifetimes, which would smooth peaks and dips, are left out.", "A reflectance is a flat surface's at normal incidence, and the colour is that of its mirror reflection in daylight. They and ε are means over polarisations. The film is free-standing and has that mean ε, and the sunlight is AM1.5G. The sphere is far smaller than the wavelength, and a value for a range is a mean over photon energy. The dip is the lowest clear local minimum from 390 to 750 nm, and its place is only rough.", "The lowest plasmon is taken as the first energy at which ε₁ rises through zero with an ε₂ under 2, or under 5 if that zero is sharp. The strongest peak of energy loss can lie far higher. Over 8 eV ε₁ often grazes zero, so the plasmon can be many eV wide, and another zero could have counted. Its energy hasn't been tested against measurement."], "values": {"unscreened_plasma_energy_of_free_electrons_eV": 3.37, "least_unscreened_plasma_energy_over_polarisations_eV": 1.3, "polarisation_of_plasmon_and_onset": "across c", "lowest_plasmon_eV": 15.87, "interband_onset_eV": null, "reflectance_percent": {"450 nm": 31, "550 nm": 21, "633 nm": 28, "650 nm": 28}, "permittivity_at_633_nm": {"ε1": 2.4, "ε2": 4.9}, "dip_in_reflectance": {"wavelength_nm": 540, "reflectance_percent": 21}, "interband_ε2": {"0.5 eV": 43, "0.75 eV": 30, "1 eV": 18, "1.25 eV": 7.3, "1.5 eV": 4.5, "2 eV": 4.8, "3 eV": 6.7, "5 eV": 7.9}, "colour_CIELAB": {"L*": 55, "a*": 11, "b*": -11, "C*": 16}, "sunlight_absorbed_by_an_opaque_piece_percent": 53, "daylight_through_a_10_nm_film_percent": 61, "width_of_hyperbolic_range_eV": 0.0, "absorption_of_a_small_sphere_in_water_um2_per_um3": {"400 to 700 nm": 19, "700 to 1350 nm": 16}, "mean_interband_ε2_from_800_to_2500_nm": 19}, "structure": {"cell": {"a": 4.06, "c": 29.19}, "sites": [["Y", "2a", 0, 0, 0], ["Y", "4e", 0, 0, 0.2063], ["Y", "4e", 0, 0, 0.4089], ["Ir", "2b", 0, 0, 0.5], ["Se", "4e", 0, 0, 0.105], ["Se", "4e", 0, 0, 0.3057]], "relaxed_in": "r²SCAN", "starting_structure": "a calculated one from the Alexandria database"}, "ground_state": {"method": "r²SCAN", "program": "dft", "energy_above_hull_meV_per_atom": 67, "magnetic_order": "none"}, "notes_on_the_results": {"notes": ["The free electrons' plasma energy is 3.37 eV (4.0 across c and 1.3 along c). The plasmon is given for light polarised across c, where the crystal conducts best. That polarisation's ε₁ first rises through zero at 1.93 eV, but with an ε₂ of 3.7 that is too damped to count as a plasmon. With such a loss a zero counts only if its width is under a fifth of its energy, and this one's width is 1.40 eV. The lowest zero that is sharp, or has little loss, is the plasmon at 15.87 eV.", "Up to 8 eV, the mean ε₂ of the transitions between bands has a local peak of 8.3 at 6.7 eV. For light polarised across c, the ε₂ of the transitions between bands is already over 1 at 0.3 eV, the lowest energy that is looked at, so no onset is given. A clear window, in which it stays under 1 just above the plasmon, is looked for only where the plasmon lies under 5 eV.", "At 633 nm, depending on the polarisation, it reflects 26% across c and 31% along c, a contrast of 5 points.", "Between 0.5 and 5 eV, a small sphere of it in water absorbs with its most prominent peak at 1.69 eV, where its cross-section for each volume is 43 μm² per μm³ and ε is −3.3 + 3.0i for the polarisation that absorbs most. The sphere's plasmon needs ε₁ near −3.5 and a small ε₂.", "From 0.3 eV, the lowest energy that is looked at, to 0.90 eV, ε₁ is negative for one polarisation and positive for another, and that is the widest of several such stretches. But to count as hyperbolic it has to be larger in size than ε₂ in both, and no such range is 0.05 eV wide. Within that stretch it comes nearest at 0.72 eV, where ε is −35 + 36i across c and 12 + 26i along c."]}, "run_times": {"this_property": ["r²SCAN single point with independent-particle optics (10 atoms, 256 k-points, 128-point k-mesh for the optics, 168 bands, k·p interpolation between the k-points): 94 s on 4 vCPUs (AMD EPYC)."]}}